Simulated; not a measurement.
{"series": "Core levels after adsorption of compounds of C on fluorinated monoclinic HfO₂(001), with 7.6 bridging F per nm²", "what_changes": "the ligands", "about": "These values are gathered from the members' own records, and the series may have further members that aren't given here. A pair of members is compared in the methods that have both. The methods disagree on it if two put it in opposite orders, each by more than any stated margin, and it's otherwise too close to tell if one is within that margin. Signs are counted likewise. A percentage is null where the mean size is within the margin. Agreement between methods doesn't show that they're right.", "quantities": [{"quantity": "F 1s binding energy from the clean face's vacuum level, in eV", "methods_and_checks": ["Plane-wave PAW DFT in VASP 6.6.1, as the difference of total energies with and without a core hole, corrected on a surface for the hole's periodic images. Each functional takes the same structure, which r²SCAN+rVV10 in our DFT code relaxed, mostly from a learned potential's proposal. Each element's binding energies are tied to one measured line, so the functionals' agreement on their size shows little, and it's their changes between members that test them. The runs have a frozen core, and on our test molecules r²SCAN's 2p shifts of Al, Si, P and S were on average 6 to 7% larger than all-electron PySCF's, by up to 0.6 eV, and some metals' were off by as large a share or more. A small shift whose initial- and final-state parts nearly cancel can be off by a larger one. A member with unlike atoms of an element gives the sort that its note names. Unless the quantity names an element, that atom can be of another element from one member to the next, as the one that binds comes first. Outside metals each face has its own zero, its vacuum level, so a change of binding energy between faces includes that of their potentials, and spectra wouldn't show it as it stands. Members can differ in their site and coverage, and their own records have the known errors."], "members": [{"member": "CHF3", "note": "1s of F in CHF3, bonded to C, and to Hf of the surface; its sort is unchecked against measurements", "r²SCAN": 693.9, "HSE06": 693.91, "PBEsol": 693.78}, {"member": "CF4", "note": "1s of F in CF4, bonded to C, and to Hf of the surface; its sort is unchecked against measurements", "r²SCAN": 694.87, "HSE06": 694.91, "PBEsol": 694.69}], "agreement": {"margin": 0.1, "all methods": {"on_each_member's_sign": {"agree": 2, "disagree": 0}, "on_each_pair's_order": {"agree": 1, "disagree": 0}}, "HSE06 against r²SCAN": {"on_each_member's_sign": {"agree": 2, "disagree": 0}, "on_each_pair's_order": {"agree": 1, "disagree": 0}, "mean_difference": 0.025, "mean_absolute_difference_as_percent_of_the_mean_size": 0.0, "mean_absolute_difference_in_changes_between_members_as_percent_of_their_mean_size": 3.1}, "PBEsol against r²SCAN": {"on_each_member's_sign": {"agree": 2, "disagree": 0}, "on_each_pair's_order": {"agree": 1, "disagree": 0}, "mean_difference": -0.15, "mean_absolute_difference_as_percent_of_the_mean_size": 0.0, "mean_absolute_difference_in_changes_between_members_as_percent_of_their_mean_size": 6.2}}}, {"quantity": "shift of the named atom's line from the free molecule's, in eV", "methods_and_checks": ["Plane-wave PAW DFT in VASP 6.6.1, as the difference of total energies with and without a core hole, corrected on a surface for the hole's periodic images. Each functional takes the same structure, which r²SCAN+rVV10 in our DFT code relaxed, mostly from a learned potential's proposal. Each element's binding energies are tied to one measured line, so the functionals' agreement on their size shows little, and it's their changes between members that test them. The runs have a frozen core, and on our test molecules r²SCAN's 2p shifts of Al, Si, P and S were on average 6 to 7% larger than all-electron PySCF's, by up to 0.6 eV, and some metals' were off by as large a share or more. A small shift whose initial- and final-state parts nearly cancel can be off by a larger one. A member with unlike atoms of an element gives the sort that its note names. Unless the quantity names an element, that atom can be of another element from one member to the next, as the one that binds comes first. Outside metals each face has its own zero, its vacuum level, so a change of binding energy between faces includes that of their potentials, and spectra wouldn't show it as it stands. Members can differ in their site and coverage, and their own records have the known errors."], "members": [{"member": "CHF3", "note": "1s of F in CHF3, bonded to C, and to Hf of the surface; counted from free CHF3's F bonded to C; its sort is unchecked against measurements", "r²SCAN": -0.66, "HSE06": -0.66, "PBEsol": -0.77}, {"member": "CF4", "note": "1s of F in CF4, bonded to C, and to Hf of the surface; counted from free CF4's F bonded to C; its sort is unchecked against measurements", "r²SCAN": -0.52, "HSE06": -0.51, "PBEsol": -0.64}], "agreement": {"margin": 0.1, "all methods": {"on_each_member's_sign": {"agree": 2, "disagree": 0}, "on_each_pair's_order": {"agree": 1, "disagree": 0}}, "HSE06 against r²SCAN": {"on_each_member's_sign": {"agree": 2, "disagree": 0}, "on_each_pair's_order": {"agree": 1, "disagree": 0}, "mean_difference": 0.005, "mean_absolute_difference_as_percent_of_the_mean_size": 0.8, "mean_absolute_difference_in_changes_between_members_as_percent_of_their_mean_size": 7.1}, "PBEsol against r²SCAN": {"on_each_member's_sign": {"agree": 2, "disagree": 0}, "on_each_pair's_order": {"agree": 1, "disagree": 0}, "mean_difference": -0.115, "mean_absolute_difference_as_percent_of_the_mean_size": 19.5, "mean_absolute_difference_in_changes_between_members_as_percent_of_their_mean_size": 7.1}}}, {"quantity": "C 1s binding energy from the clean face's vacuum level, in eV", "methods_and_checks": ["Plane-wave PAW DFT in VASP 6.6.1, as the difference of total energies with and without a core hole, corrected on a surface for the hole's periodic images. Each functional takes the same structure, which r²SCAN+rVV10 in our DFT code relaxed, mostly from a learned potential's proposal. Each element's binding energies are tied to one measured line, so the functionals' agreement on their size shows little, and it's their changes between members that test them. The runs have a frozen core, and on our test molecules r²SCAN's 2p shifts of Al, Si, P and S were on average 6 to 7% larger than all-electron PySCF's, by up to 0.6 eV, and some metals' were off by as large a share or more. A small shift whose initial- and final-state parts nearly cancel can be off by a larger one. A member with unlike atoms of an element gives the sort that its note names. Unless the quantity names an element, that atom can be of another element from one member to the next, as the one that binds comes first. Outside metals each face has its own zero, its vacuum level, so a change of binding energy between faces includes that of their potentials, and spectra wouldn't show it as it stands. Members can differ in their site and coverage, and their own records have the known errors."], "members": [{"member": "CHF3", "note": "1s of C in CHF3, bonded to H and 3 F; its own record has a doubt; its sort is unchecked against measurements. Its energy was slow to settle, probably as electrons drifted into a level that the hole pulls down, so every functional's value may include some or all of that transfer.", "HSE06": 298.48, "PBEsol": 297.91}, {"member": "CF4", "note": "1s of C in CF4, bonded to 4 F; its sort is unchecked against measurements", "r²SCAN": 301.4, "HSE06": 301.7, "PBEsol": 300.99}]}, {"quantity": "shift from the substrate's own line, of a surface atom that the species has changed, in eV", "methods_and_checks": ["Plane-wave PAW DFT in VASP 6.6.1, as the difference of total energies with and without a core hole, corrected on a surface for the hole's periodic images. Each functional takes the same structure, which r²SCAN+rVV10 in our DFT code relaxed, mostly from a learned potential's proposal. Each element's binding energies are tied to one measured line, so the functionals' agreement on their size shows little, and it's their changes between members that test them. The runs have a frozen core, and on our test molecules r²SCAN's 2p shifts of Al, Si, P and S were on average 6 to 7% larger than all-electron PySCF's, by up to 0.6 eV, and some metals' were off by as large a share or more. A small shift whose initial- and final-state parts nearly cancel can be off by a larger one. A member with unlike atoms of an element gives the sort that its note names. Unless the quantity names an element, that atom can be of another element from one member to the next, as the one that binds comes first. Outside metals each face has its own zero, its vacuum level, so a change of binding energy between faces includes that of their potentials, and spectra wouldn't show it as it stands. Members can differ in their site and coverage, and their own records have the known errors."], "members": [{"member": "CHF3", "note": "4f7/2 of surface Hf bonded to 4 O and 2 F, and to F of the species; its sort is unchecked against measurements", "r²SCAN": 0.23, "HSE06": 0.25, "PBEsol": 0.24}, {"member": "CF4", "note": "4f7/2 of surface Hf bonded to 4 O and 2 F, and to F of the species; its sort is unchecked against measurements", "r²SCAN": 0.23, "HSE06": 0.24, "PBEsol": 0.23}], "agreement": {"margin": 0.1, "all methods": {"on_each_member's_sign": {"agree": 2, "disagree": 0}, "on_each_pair's_order": {"agree": 0, "disagree": 0, "too_close_to_tell": 1}}, "HSE06 against r²SCAN": {"on_each_member's_sign": {"agree": 2, "disagree": 0}, "on_each_pair's_order": {"agree": 0, "disagree": 0, "too_close_to_tell": 1}, "mean_difference": 0.015, "mean_absolute_difference_as_percent_of_the_mean_size": 6.5, "mean_absolute_difference_in_changes_between_members_as_percent_of_their_mean_size": null}, "PBEsol against r²SCAN": {"on_each_member's_sign": {"agree": 2, "disagree": 0}, "on_each_pair's_order": {"agree": 0, "disagree": 0, "too_close_to_tell": 1}, "mean_difference": 0.005, "mean_absolute_difference_as_percent_of_the_mean_size": 2.2, "mean_absolute_difference_in_changes_between_members_as_percent_of_their_mean_size": null}}}]}